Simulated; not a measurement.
{"formula": "Zn2SnO4", "space_group": "P4_122", "property": "a dopant's or impurity's charge states, levels and formation energy", "of": {"defect": "C on Zn's site", "site": ["Zn", "4a", 0, 0.225, 0]}, "series": ["Guests on Zn's site in Zn2SnO4 (P4_122)", "C on Zn's site in different crystals"], "results": {"r²SCAN": {"method": {"name": "r²SCAN supercell at one k-point, searched from several starting structures in PBEsol, corrected for its size, and set against HSE06's band edges, with the energies of the states that are stable or nearly so from a larger supercell of 280 atoms", "program": "VASP 6.6.1 for the supercells and the alignment of the band edges, and our DFT code for the host's permittivities, gap in HSE06 and competing phases, with our own scripts for the search, the relaxations and the size correction", "known_error": "As it's run here, against 16 measured levels of s and p elements on a site (12 in Si or Ge), this method was 0.09 eV off on average, or 7% of the gap (34% at worst), where guessing mid-gap is 31% off. That passed our mark. It gave no value for 2 more. The tests of the method as it's run here weren't blind: the calculation, and our rules for which values count, were refined after results on those cases had been seen, though nothing was fitted to them. Formation energies were checked only for 8 interstitial 3d metals in Si, and were 0.43 eV (16%) from measured ones on average, and mostly too low.", "formation_energies": "They are VASP's, all lowered by 0.24 eV, which is our DFT code's difference from it on single points at a charge of +2, each with its own elements. That is because VASP's PAW files here are lighter."}, "values": {"host_band_gap_in_HSE06_eV": 3.27, "stable_charges": [2, 1], "further_charges_may_be_stable": true, "transition_levels": [{"charges": "+2/+1", "above_valence_band_eV": null, "below_conduction_band_eV": null}], "formation_energy_with_fermi_level_at_valence_band_top_eV": {"+2": -2.16, "+1": null}, "formation_energy_with_fermi_level_in_mid_gap_eV": 1.11, "growth_for_these_energies": {"favours_the_defect": "most", "chemical_potentials_from_elements_at_0_K_eV": {"C": 0.0, "Zn": -0.99}, "in_equilibrium_with": ["the phases into which the crystal would decompose, in its place", "elemental C", "solid ZnCO₃ from the Materials Project", "solid ZnO from the Materials Project"]}, "unpaired_electrons": {"+2": 0, "+1": 1}}, "bader_charges": {"method": "Bader's partition of r²SCAN's density in our DFT code, on VASP's structures and spins, in units of e. They are usually much smaller than formal charges.", "by_the_cell's_charge": {"+2": {"guest": 2.3, "atom_that_it_replaces": 1.35, "nearest_neighbours": [{"element": "O", "count": 3, "mean_charge": -1.26, "in_the_perfect_crystal": -1.3}]}}}, "second_code": {"method": "Our DFT code repeated the stable states in r²SCAN as single points on VASP's structures and spins, with its own PAW files and its own energies of the elements. It then searched each for a lower electronic state, with the spin free and the atoms held. The structures, the band edges, any change in a larger supercell and any hydrogen-like estimate are taken from the first calculation, so those aren't checked. For a localised carrier only the closed shell at its structure was repeated, since its energy is taken from that.", "formation_energy_from_the_elements_in_mid_gap": {"dft_eV": 2.1, "difference_as_percent": -10.4}, "search_by_charge": {"+2": "It found no state more than 0.05 eV lower."}}}, "HSE06": {"method": {"name": "HSE06 supercell at one k-point, with the atoms relaxed from where r²SCAN left them after a search in PBEsol, and corrected for its size, with r²SCAN's changes of energy in a larger supercell of 280 atoms", "program": "Our DFT code, after the semilocal runs in VASP 6.6.1, with our own scripts for the search, the relaxations and the size correction", "known_error": "As it's run here, against 18 measured levels of s and p elements on a site (13 in Si or Ge), this method was 0.08 eV off on average, or 9% of the gap (36% at worst), and mostly too high, where guessing mid-gap is 32% off. That passed our mark. The tests of the method as it's run here weren't blind: the calculation, and our rules for which values count, were refined after results on those cases had been seen, though nothing was fitted to them."}, "values": {"host_band_gap_eV": 3.31, "stable_charges": [2, 1, 0], "further_charges_may_be_stable": true, "transition_levels": [{"charges": "+2/+1", "rests_on": "a hydrogen-like model with r²SCAN's band mass", "above_valence_band_eV": 3.2, "below_conduction_band_eV": 0.11, "kind": "shallow donor"}, {"charges": "+1/0", "rests_on": "a hydrogen-like model with r²SCAN's band mass", "above_valence_band_eV": 3.28, "below_conduction_band_eV": 0.03, "kind": "shallow donor"}]}}, "DD-RSH-CAM": {"method": {"name": "DD-RSH-CAM supercell at one k-point, with the atoms relaxed from where r²SCAN left them after a search in PBEsol, and corrected for its size, with r²SCAN's changes of energy in a larger supercell of 280 atoms", "program": "Our DFT code, after the semilocal runs in VASP 6.6.1, with our own scripts for the search, the relaxations and the size correction", "known_error": "As it's run here, against 16 measured levels of s and p elements on a site (13 in Si or Ge), this method was 0.10 eV off on average, or 10% of the gap (42% at worst), and mostly too high, where guessing mid-gap is 31% off. That passed our mark. It gave no value for 2 more. The tests of the method as it's run here weren't blind: the calculation, and our rules for which values count, were refined after results on those cases had been seen, though nothing was fitted to them."}, "values": {"host_band_gap_eV": 4.78, "stable_charges": [2, 1, 0], "further_charges_may_be_stable": true, "transition_levels": [{"charges": "+2/+1", "rests_on": "a hydrogen-like model with r²SCAN's band mass", "above_valence_band_eV": 4.67, "below_conduction_band_eV": 0.11, "kind": "shallow donor"}, {"charges": "+1/0", "rests_on": "a hydrogen-like model with r²SCAN's band mass", "above_valence_band_eV": 4.75, "below_conduction_band_eV": 0.03, "kind": "shallow donor"}]}}}, "formation_energy_from_the_elements_in_mid_gap": {"about": "The guest comes from its element at 0 K, and any atom that it replaces returns to its own, so no compound limits their chemical potentials. The Fermi level is in the middle of HSE06's gap, and each method has its own lowest charge there. The elements have r²SCAN's structures and magnetic orders in each method, but for weak moments and moves worth under 0.05 eV, and any change that r²SCAN found in a larger supercell is added in each. Unless it's noted otherwise, the r²SCAN and rev-vdW-DF2 values are VASP's, shifted by our DFT code's difference from it on single points in r²SCAN. The HSE06 value comes from the same code and supercells as its levels, with no dispersion forces. The rev-vdW-DF2 value comes from single points in VASP on r²SCAN's structures and spins, at each charge within 0.5 eV of the lowest in r²SCAN. HSE06's and rev-vdW-DF2's formation energies haven't been checked against measurements. The shift of VASP's values is 0.24 eV downwards.", "r²SCAN": {"program": "VASP, shifted towards our DFT code", "charge": 2, "energy_eV": 2.1}, "HSE06": {"program": "our DFT code", "charge": 2, "energy_eV": 1.75, "by_charge_with_fermi_level_at_valence_band_top_eV": {"+2": -1.56}}, "rev-vdW-DF2": {"program": "VASP, shifted towards our DFT code", "charge": 2, "energy_eV": 1.75}, "agreement": {"on_the_sign": "they agree", "spread_eV": 0.35, "spread_as_percent_of_the_mean_size": 19}}, "explaining_quantities": {"about": "These are for the first supercell, and the charges that came out stable, except those whose energy is only an estimate. Each functional relaxes from the last one's structure, and stops once it's predicted to gain under 8 meV more (16 in r²SCAN, after its first step), so distances may be a few hundredths of an Å off its own minimum, or still the last one's. One k-point can split bonds that should be equal, by as much as 6% for a soft centre in a narrow gap, and so a splitting of that size doesn't show a real distortion. A guest's move off its site may be false too. Orbitals are Kohn–Sham ones at the supercell's one k-point, which misses the band edges, and count from that functional's own valence-band top with no correction for the cell's charge, so they aren't transition levels. The nearest atoms needn't all be bonded.", "host_band_edges_on_r²SCAN's_structure_with_the_mean_potentials_aligned": {"r²SCAN": {"valence_band_top_eV": 0.0, "conduction_band_bottom_eV": 2.01}, "HSE06": {"valence_band_top_eV": -0.96, "conduction_band_bottom_eV": 2.31}}, "host_static_permittivity_in_r²SCAN_principal_values": [10.9, 10.9, 10.9], "r²SCAN": {"moments_and_shares": "within VASP's atomic spheres", "nearest_atoms_of_the_replaced_atom_Å": {"O": [2.05, 2.05, 2.11, 2.11, 2.22, 2.22]}, "by_charge": {"+2": {"nearest_atoms_Å": {"O": [1.3, 1.31, 1.32, 2.7], "Zn": [2.52, 2.91]}, "guest_off_its_site_Å": 0.99, "largest_move_of_a_host_atom_Å": 0.5, "the_cell's_moment_μB": 0, "highest_filled_orbital": {"eV": -0.04, "percent_on_the_guest": 0}, "lowest_empty_orbital": {"eV": 2.55, "percent_on_the_guest": 1}}, "+1": {"is_settled": false, "nearest_atoms_Å": {"O": [1.27, 1.31, 1.32, 2.65], "Zn": [2.53, 2.78]}, "guest_off_its_site_Å": 1.14, "largest_move_of_a_host_atom_Å": 0.75, "percent_of_the_trapped_carrier_on_the_guest": 2}}}, "HSE06": {"moments_and_shares": "Hirshfeld's and Voronoi's, in our DFT code", "nearest_atoms_of_the_replaced_atom_Å": {"O": [2.05, 2.05, 2.11, 2.11, 2.22, 2.22]}, "by_charge": {"+2": {"nearest_atoms_Å": {"O": [1.28, 1.29, 1.3, 2.71], "Zn": [2.51, 2.91]}, "guest_off_its_site_Å": 1.0, "largest_move_of_a_host_atom_Å": 0.53, "the_cell's_moment_μB": 0, "highest_filled_orbital": {"eV": -0.02, "percent_on_the_guest": 0}, "lowest_empty_orbital": {"eV": 3.88, "percent_on_the_guest": 1}}}}, "DD-RSH-CAM": {"moments_and_shares": "Hirshfeld's and Voronoi's, in our DFT code", "nearest_atoms_of_the_replaced_atom_Å": {"O": [2.05, 2.05, 2.12, 2.12, 2.22, 2.22]}, "by_charge": {"+2": {"nearest_atoms_Å": {"O": [1.27, 1.28, 1.29, 2.73], "Zn": [2.49, 2.91]}, "guest_off_its_site_Å": 1.01, "largest_move_of_a_host_atom_Å": 0.54, "the_cell's_moment_μB": 0, "highest_filled_orbital": {"eV": -0.01, "percent_on_the_guest": 0}, "lowest_empty_orbital": {"eV": 5.37, "percent_on_the_guest": 1}}}}}, "structure": {"host": {"relaxed_in": "r²SCAN", "relaxed_by": "our DFT code", "cell": {"a": 6.133, "c": 8.615}, "sites": [["Zn", "4a", 0, 0.225, 0], ["Zn", "4c", 0.2538, 0.2538, 0.375], ["Sn", "4b", 0.5, 0.2339, 0], ["O", "8d", 0.0103, 0.2554, 0.7561], ["O", "8d", 0.2574, 0.4776, 0.9901]], "starting_structure": "a calculated one from the Alexandria database"}, "defect_in_r²SCAN": {"supercell_vectors_Å": [[6.133, 6.133, -8.615], [6.133, -6.133, -8.615], [-6.133, 6.133, -8.615]], "the_16_nearest_atoms_from_the_guest_by_charge_Å": {"+2": [["O", 1.13, -0.45, -0.44], ["O", -1.13, -0.42, -0.52], ["O", -0.03, 0.75, 1.08], ["Zn", -1.68, -0.64, 1.77], ["O", -0.2, -2.13, 1.65], ["Zn", 1.46, -2.42, 0.67], ["O", 1.59, 2.39, -0.68], ["O", -0.02, 0.95, -2.82], ["O", -1.69, 2.43, -0.56], ["Sn", 3.0, 0.95, -0.61], ["Zn", 1.25, -0.53, -2.93], ["Sn", -1.47, 2.52, 1.43], ["Sn", -3.06, 0.95, -0.66], ["O", -2.87, 0.93, 1.42], ["Zn", -1.54, -2.34, -1.82], ["Zn", 1.81, 0.94, 2.81]], "+1, not settled": [["O", -1.07, -0.5, -0.47], ["O", 1.15, -0.39, -0.47], ["O", -0.06, 0.8, 1.05], ["Zn", -1.89, -0.6, 1.56], ["O", -0.35, -2.13, 1.54], ["Zn", 1.3, -2.4, 0.54], ["O", 1.43, 2.44, -0.83], ["Sn", 2.85, 0.99, -0.75], ["O", -0.21, 0.99, -2.96], ["Zn", 1.55, 0.99, 2.56], ["O", -1.85, 2.46, -0.72], ["Zn", 1.08, -0.47, -3.08], ["Sn", -1.67, 2.55, 1.27], ["Zn", -1.72, -2.29, -1.96], ["Sn", -3.23, 0.9, -0.88], ["O", 3.04, 1.05, 1.31]]}}}, "notes": {"on all the methods": ["Charges from +2 to 0 were calculated, in a supercell of 112 atoms whose images lie 12.2 Å apart. There, at one mean-value k-point, away from Γ, VASP relaxed 41 defect structures with PBEsol, and then, with r²SCAN, the best at each charge that the defect held. A relaxation stops, often at its first step in the second functional, once it is predicted to gain under 4 meV more in the first or 8 meV in the second (16 after its first step), and that gain is counted. One that runs out of steps may have up to 50 meV left. The size correction (after Kumagai and Oba) uses a static permittivity of 10.9. Of the structures in PBEsol, 12 began from random distortions on the reported site, at a charge of +2. Where PBEsol left other forms near the best there, the lowest few were relaxed in r²SCAN too. Last, three in PBEsol began from the best structure of a nearby charge. That stage found no clearly lower state that is counted. Each of two sites of Zn had its own search through the charges. The numbers here are for the site Zn1, on which the defect costs least in PBEsol at a charge of +2.", "The levels on the other site are only for information, and are from r²SCAN's energies in the first supercell, counted from HSE06's valence-band top. On Zn2 it costs 0.62 eV more in mid-gap, and has (+2/+1) at 3.07 eV; (+1/0) not settled. So a lower state on another site may have been missed.", "Only the nearest neighbours are listed, so longer bonds may be left out.", "An element's sites are numbered in the order in which the structure lists them.", "Every value leaves out spin–orbit coupling, which in r²SCAN hardly changes the host's gap.", "The host was relaxed with its symmetry kept. On a coarser k-mesh that both codes took, VASP's gap with the supercell's PAW files differs from our DFT code's in HSE06 by −0.052 eV (−1.6%), and in DD-RSH-CAM by −0.070 eV (−1.5%). The conduction-band bottom is set by our DFT code's gap, so depths below it from VASP's cells would change by as much against VASP's own.", "DD-RSH-CAM's share of exact exchange comes from the electronic permittivity in r²SCAN, and wasn't made self-consistent. Fitted to the screening in the random-phase approximation on r²SCAN's bands, its inverse range is 1.46 Å⁻¹.", "The search can still miss a lower structure. In 91 settled defects of a random sample, twelve further random starting structures at each charge that they held lowered the least energy at some Fermi level by over 0.1 eV in 11, in r²SCAN's first supercell. The median of those falls was 0.4 eV (17% of the gap), and the largest 1.9 eV. Counting unstable charges too, 27 of 424 states fell by over 0.1 eV. This record's values include no such further random structures.", "To scale any error here, 0.1 eV is 3.1% of this crystal's gap in HSE06. The tests and other runs of ours that the methods' notes cite mostly used earlier builds of the programs."], "on r²SCAN": ["Aligned by the mean electrostatic potential, HSE06's valence-band top lies 0.96 eV below r²SCAN's, and its conduction-band bottom 0.30 eV above r²SCAN's, whose gap is 2.01 eV with the supercell's settings. Unless it is said below, a deep level stays put while those edges move, so its depth changes by that edge's shift.", "With r²SCAN, VASP also relaxed the states that are stable or nearly so in a larger supercell, of 280 atoms whose images lie 16.2 Å apart, and corrected them likewise. That changed their energies by 0.00 eV at +2 and +0.06 eV at +1 with the electron trapped. The results include those changes, while the structures are the first cell's. Any other charge takes the change of the nearest one that was repeated without a trapped carrier. Counting from the valence-band top, the first cell alone gave (+2/+1) at 3.08 eV; (+1/0) not settled. Not all of that is settled.", "It isn't known whether the defect can turn negative.", "At a charge of +2, it has 3 O at 1.31 Å, where Zn had 6 O at 2.05 to 2.21 Å (of which 3 O are now 2.95 to 3.01 Å away), and lies 1.0 Å off the site. At a charge of +1 the defect has the localised electron. 31% of its orbital is on one Sn, with 23% in all on three O nearby. The Sn's 6 bonds to O, of 2.02 to 2.37 Å, lengthen by between 0.04 and 0.23 Å.", "At a charge of 0 it or the atoms near it can rearrange, but the best such structure that was found misses being stable by 0.57 eV where it comes nearest: it has 2 O at 1.35 Å, where Zn had 6 O at 2.05 to 2.21 Å (of which 4 O are now 2.52 to 2.84 Å away), and lies 0.6 Å off the site.", "These energies put the crystal 7 meV per atom above its competing phases of other formulas, which is within the functional's error, so it is taken as level with them, which narrows the chemical potentials' range or fixes them.", "These further numbers aren't settled. By r²SCAN's own states, at +2, +1 and 0, without the trapped one, the metastable (+1/0) lies 0.04 eV below the conduction-band bottom. The distortion that traps the electron costs 0.91 eV, so that its light would peak at 2.24 eV.", "At a charge of +1 the electron is loosely trapped. In our tests such ones came out up to 1.1 eV deeper than in HSE06, so that charge's energy and levels aren't settled. Whether a charge more negative than +1 is stable isn't known, since that turns on an energy that this method can't give.", "These numbers aren't settled, and are only for information. With the Fermi level at the valence-band top, the formation energy came out at 0.98 eV at a charge of +1 and 4.23 eV or less at 0. A bound isn't a run's energy, but that of the next charge with a weakly bound carrier added. A localised carrier's energy is from an orbital of the distorted cell without it, and moves with its band edge from r²SCAN to HSE06. Counted from the valence-band top, the runs put the level (+2/+1) at 3.15 eV.", "O₂ is taken as no richer than at 1000 K and 1 bar, and all else is at 0 K. With the Fermi level less than 1.08 eV above the valence-band top its energy is below zero, so it would form until it had pushed the Fermi level back.", "HSE06 often makes so wide a gap too narrow, by a few tenths of an eV or, in the widest, by over 2 eV, so levels may lie further from one edge or both than is given, and one just inside the true gap may be missed. The edges' error also passes into the formation energies of charged states, and of those with a shallow or localised carrier.", "The chemical potentials rest on energies at 0 K in r²SCAN, by our DFT code, of the elements, the host and any competing phases, each relaxed within its symmetry and searched for lower magnetic states in small cells. Those phases were picked from lists of known and predicted crystals by earlier calculations and learned potentials' estimates, so one may have been missed. Unmeasured cells that seem to be only the host with a little of the guest weren't counted."], "on HSE06": ["Our DFT code then relaxed the perfect cell and four of the defect's structures in HSE06, on the same lattice. The perfect cell's atoms moved by up to 0.02 Å, which gained 0.13 eV, and the defect's structures were given the same moves beforehand. The valence-band top and the gap of 3.31 eV are HSE06's by our DFT code for the crystal's own cell, whose atoms were relaxed likewise, but on a k-mesh and with its symmetry kept. That widened the gap by 0.04 eV.", "At each structure's end our DFT code searched for a lower electronic state, with the net spin free. The atoms were held in that search, so it can miss a state that is lower only once they have moved. For the states that count it found none more than 0.03 eV lower.", "With r²SCAN, VASP also relaxed the states that are stable or nearly so in a larger supercell, of 280 atoms whose images lie 16.2 Å apart, and corrected them likewise. That changed their energies by 0.00 eV at +2 and +0.06 eV at +1. HSE06 wasn't run in that cell, and its energies at those charges are given the same changes. Any other charge takes the change of the nearest one that was repeated without a trapped carrier. Where its own electron is spread and not trapped, that state takes the change of the one without it.", "As the Fermi level rises through the gap, the defect's charge goes from +2 to +1, then 0. (+2/+1) is shallow: no deeper state of its electron was found, and a hydrogen-like model with a calculated band mass of 0.25 free-electron masses binds it by roughly 0.11 eV. (+1/0) is shallow: no deeper state of its electron was found, and a hydrogen-like model with a calculated band mass of 0.25 free-electron masses binds it by roughly 0.028 eV. No negative state was found to be stable in the gap.", "Counting from the valence-band top, the study from r²SCAN's energies, in HSE06's gap of 3.27 eV on r²SCAN's structure, has (+2/+1) at 3.15 eV; (+1/0) not settled. That study's energy at a charge of +1 isn't plain r²SCAN's, whose self-interaction tends to spread a carrier. The trapped electron's energy is taken from its orbital, as calculated in the same structure without that carrier. Not all of that study's levels are settled.", "At a charge of +2, it has 3 O at 1.29 Å, where Zn had 6 O at 2.05 to 2.21 Å (of which 3 O are now 2.97 to 3.03 Å away), and lies 1.0 Å off the site.", "The defect's own relaxation in HSE06 gained 0.07 eV at +2, 0.08 eV at +1 and 0.03 eV at 0.", "No run was made at a negative charge, since the search stops where PBEsol shows no level of the defect's own for more electrons, so such a state isn't ruled out.", "These further numbers aren't settled. Another state at a charge of +1 isn't counted, since some of the charge is in a band. If it is counted, then by HSE06's own states, at +2, +1 and 0, (+2/+1) lies 0.10 eV inside the conduction band. The energy of so spread an electron depends on the cell. At its one k-point, the perfect crystal's lowest empty level lies 0.71 eV above the conduction-band bottom, and the electron gains up to 0.10 eV by exchange with itself.", "A shallow level's depth isn't the hybrid's own, since the model takes the mass and permittivity that the study in r²SCAN used. HSE06 often makes so wide a gap too narrow, by a few tenths of an eV or, in the widest, by over 2 eV, so levels may lie further from one edge or both than is given, and one just inside the true gap may be missed."], "on DD-RSH-CAM": ["Our DFT code then relaxed the perfect cell and four of the defect's structures in DD-RSH-CAM, on the same lattice. The perfect cell's atoms moved by up to 0.04 Å, which gained 0.55 eV, and the defect's structures were given the same moves beforehand. The valence-band top and the gap of 4.78 eV are DD-RSH-CAM's by our DFT code for the crystal's own cell, whose atoms were relaxed likewise, but on a k-mesh and with its symmetry kept. That widened the gap by 0.08 eV. DD-RSH-CAM's share of exact exchange falls from 100% at short range to 24% at long range, which is the inverse of the crystal's electronic permittivity, and is half way between at 0.3 Å.", "At each structure's end our DFT code searched for a lower electronic state, with the net spin free. The atoms were held in that search, so it can miss a state that is lower only once they have moved. For the states that count it found none more than 0.03 eV lower.", "With r²SCAN, VASP also relaxed the states that are stable or nearly so in a larger supercell, of 280 atoms whose images lie 16.2 Å apart, and corrected them likewise. That changed their energies by 0.00 eV at +2 and +0.06 eV at +1. DD-RSH-CAM wasn't run in that cell, and its energies at those charges are given the same changes. Any other charge takes the change of the nearest one that was repeated without a trapped carrier. Where its own electron is spread and not trapped, that state takes the change of the one without it.", "As the Fermi level rises through the gap, the defect's charge goes from +2 to +1, then 0. (+2/+1) is shallow: no deeper state of its electron was found, and a hydrogen-like model with a calculated band mass of 0.25 free-electron masses binds it by roughly 0.11 eV. (+1/0) is shallow: no deeper state of its electron was found, and a hydrogen-like model with a calculated band mass of 0.25 free-electron masses binds it by roughly 0.028 eV. No negative state was found to be stable in the gap.", "Counting from the valence-band top, the study from r²SCAN's energies, in HSE06's gap of 3.3 eV, has (+2/+1) at 3.15 eV; (+1/0) not settled. That puts (+2/+1) 0.12 eV below HSE06's conduction-band bottom. That study's energy at a charge of +1 isn't plain r²SCAN's, whose self-interaction tends to spread a carrier. The trapped electron's energy is taken from its orbital, as calculated in the same structure without that carrier. Not all of that study's levels are settled.", "At a charge of +2, it has 3 O at 1.28 Å, where Zn had 6 O at 2.05 to 2.21 Å (of which 3 O are now 2.99 to 3.07 Å away), and lies 1.0 Å off the site.", "At a charge of 0 it can rearrange, but the best such structure that was found misses being stable by 0.48 eV where it comes nearest: it has 2 O at 1.33 Å, where Zn had 6 O at 2.05 to 2.21 Å (of which 4 O are now 2.59 to 2.88 Å away), and lies 0.6 Å off the site.", "The defect's own relaxation in DD-RSH-CAM gained 0.18 eV at +2, 0.17 eV at +1 and 0.08 eV at 0.", "No run was made at a negative charge, since the search stops where PBEsol shows no level of the defect's own for more electrons, so such a state isn't ruled out.", "A shallow level's depth isn't the hybrid's own, since the model takes the mass and permittivity that the study in r²SCAN used. In our tests on oxides of Zn, Cd or main-group metals, DD-RSH-CAM's gap was usually wider than the measured one, in nine of them by 0.7 eV on average. So this gap may be too wide, and levels may lie nearer one edge or both than is given."]}, "run_times": ["HSE06 single point, with a search for lower states, in our DFT code (112 atoms): 980 s on 16 vCPUs (Intel Xeon).", "HSE06 relaxation, with a search for lower states, in our DFT code, 5 runs (112 atoms): 387 to 1,459 s each on 16 vCPUs (AMD EPYC, Intel Xeon).", "HSE06 band edges of the host in our DFT code (28 atoms): 30 s on 16 vCPUs (AMD EPYC).", "HSE06 relaxation of the host's own cell in our DFT code (28 atoms): 87 s on 8 vCPUs (AMD EPYC).", "HSE06 band edges of the host in our DFT code (28 atoms): 61 s on 8 vCPUs (AMD EPYC).", "DD-RSH-CAM single point, with a search for lower states, in our DFT code (112 atoms): 1,457 s on 16 vCPUs (Intel Xeon).", "DD-RSH-CAM relaxation, with a search for lower states, in our DFT code, 5 runs (112 atoms): 927 to 4,529 s each on 16 vCPUs (AMD EPYC, Intel Xeon).", "DD-RSH-CAM band edges of the host in our DFT code (28 atoms): 41 s on 16 vCPUs (AMD EPYC).", "DD-RSH-CAM relaxation of the host's own cell in our DFT code (28 atoms): 169 s on 8 vCPUs (Intel Xeon).", "DD-RSH-CAM band edges of the host in our DFT code (28 atoms): 123 s on 8 vCPUs (AMD EPYC).", "HSE06 single point of a reference in our DFT code, 2 runs (2 to 4 atoms): 24 to 28 s each on 8 vCPUs (AMD EPYC).", "r²SCAN single point, with a search for lower states, in our DFT code, 3 runs (112 atoms): 45 to 134 s each on 16 vCPUs (Intel Xeon).", "r²SCAN single point of a reference in our DFT code, 2 runs (2 to 4 atoms): 4 to 6 s each on 8 vCPUs (AMD EPYC)."]}